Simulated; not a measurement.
{"material": "rutile TiO₂, as a (100) film at +3% biaxial strain", "wanted": "its permittivity, soft modes and gap, as a capacitor's dielectric", "series": ["rutile TiO₂, as a (hkl) film at +3% biaxial strain: the film's plane changes", "rutile TiO₂, as a (100) film under biaxial strain: the strain changes"], "method": "Plane-wave PAW DFT in VASP 6.6.1 (a patched build, r10), at 0 K and without spin, in a neutral periodic cell, Ti₈O₁₆. It has a cutoff of 600 eV, mostly the GW potentials, a correction for Pulay stress, and 16 k-points, moved a quarter of a step off Γ. The learned potential PET-MAD searched for distortions from 33 shaken starts, and PBEsol relaxed its lowest minimum. As that was polar, PBEsol also relaxed three starts with rutile's vibration at (½, ½, ¼) in place of the polar shift, of which none ended clearly lower. Each functional relaxed the atoms and the lattice itself, and went on downhill wherever a vibration at Γ was unstable, alone or with a strain, whose stiffness was taken from the learned potential. So only distortions with this cell's period were tried. The film is a bulk cell with no surfaces, which can stretch and shear out of its plane. Its strain is counted from the stress-free cell's lattice in the same functional, made tetragonal at its own volume, and is positive in tension. Force constants are by central differences: along all 69 directions in PBEsol, and along the soft and polar ones (14 in r²SCAN+rVV10 and 15 in the LDA) in the others, with PBEsol's between the rest. Optical permittivities and Born charges are by perturbation theory, which VASP doesn't have for meta-GGAs. So each permittivity that is labelled r²SCAN+rVV10 has that functional's structure and forces, but PBEsol's optical part and Born charges on that structure. For fields of 1 MV/cm, the atoms are relaxed at fixed strain under the field's forces on their zero-field Born charges, with the symmetry that the field leaves. Gaps are on a finer mesh through Γ. A hybrid's is for the r²SCAN+rVV10 structure, as PBEsol's gap there plus the hybrid's change from it on a coarse mesh. The dielectric-dependent hybrid is PBE0 with its share of exact exchange set to 1 over PBEsol's mean optical permittivity there.", "definitions": "Permittivities are relative and at fixed strain, for one domain with classical ions at 0 K, and have no part from moving walls, hopping defects or carriers. a, b and c are the conventional axes of the ideal rutile structure, as this cell deforms them. Where it shears them, values along a, b and c are along the three perpendicular directions that lie nearest to them. A mean is a third of the trace. A numerical range is for every force constant being 0.1 eV/Å² stiffer or softer, and a permittivity is given as over a value where a direction that carries a dipole is too flat to resolve. The permittivity between two fields is the change in electric displacement over the change in field, each applied to the relaxed cell. An axis's soft mode is the lowest transverse vibration that gives at least a tenth of the ions' permittivity along it, or else the one that gives most. Where several give about a tenth, a slight change in the forces can change which that is. Even with no strain, a film's plane can split equal vibrations, and so their share. A negative frequency is an imaginary one. A polar distortion is one that allows a polarisation which the ions on their ideal sites wouldn't, and may be only a dopant's off-centring. Shifts are from the nearest ideal sites, less the anions' mean shift. Their polarisation has no part from the electrons, and includes that of the atoms that move around a dopant or vacancy, which isn't ferroelectricity. Space groups hold within 0.012 Å, and coordinations are Hoppe's effective ones. A cell's framework is the bonds of the cations on Ti's sites, up to 1.3 times each one's mean length. The cell counts as its phase while it keeps most of the ideal framework's bonds, gains few others, and keeps roughly its shape, so it may be tilted, distorted, or rebuilt around a dopant.", "known_errors": ["Against measurements, where the first method is judged by marks that were set beforehand. In these checks alone, a cell with any polar distortion counts as having a 1/ε of 0, since none of the measured crystals is ferroelectric.", "1/ε of rutile, anatase, SnO₂ and GeO₂ at room temperature, in r²SCAN+rVV10, PBEsol and the LDA: 7 values are off by a mean 27%, 31% and 21%, or with signs −23%, −31% and −19% (mark 20%). That misses.", "1/ε of rutile, titanates and BaZrO₃ under 50 K, in r²SCAN+rVV10, PBEsol and the LDA: 6 values are off by a mean 32%, 49% and 31%, or with signs −27%, −49% and −2.7% (mark 20%). That misses.", "1/ε between undoped oxides or their axes, in r²SCAN+rVV10, PBEsol and the LDA: 20 changes are off by 23%, 24% and 26% of their mean size (mark 50%); the sign is right in 20, 20 and 20 of 20 (mark 80%). That passes. Scored again afterwards, with each polar cell's own permittivity: 20 changes are off by 24%, 26% and 26% of their mean size; the sign is right in 20, 19 and 20 of 20.", "Anatase's soft mode under strain, with no measurement on strained rutile, in r²SCAN+rVV10, PBEsol and the LDA: 3 changes are off by 113%, 121% and 62% of their mean size (mark 50%); the sign is right in 3, 3 and 3 of 3 (mark 100%). That misses.", "SrTiO₃'s permittivity between ±1 MV/cm at room temperature, from a fit that is probably extrapolated, and which of two directions in rutile a field lowers more, in r²SCAN+rVV10, PBEsol and the LDA: 1 value is off by 39%, 54% and 17%, or with signs 39%, 54% and 17% (mark 30%); the sign is right in 1, 1 and 1 of 1 (mark 100%). That misses.", "Undoped oxides' soft modes at room temperature, in r²SCAN+rVV10, PBEsol and the LDA: 11 values are off by a mean 17%, 27% and 15%, or with signs −14%, −27% and −9% (mark 15%). That misses.", "Lattice constants from rutile to RuO₂, IrO₂ and SnO₂, in r²SCAN+rVV10, PBEsol and the LDA: 6 changes are off by 10%, 17% and 16% of their mean size (mark 20%); the sign is right in 6, 6 and 6 of 6 (mark 100%). That passes.", "Undoped oxides' lattice constants at room temperature, in r²SCAN+rVV10, PBEsol and the LDA: 12 values are off by a mean 0.2%, 0.3% and 1.2%, or with signs −0.2%, −0.3% and −1.2% (mark 0.5%). That passes.", "Undoped oxides' optical permittivity, which for the first method is PBEsol's on its structure, in r²SCAN+rVV10, PBEsol and the LDA: 7 values are off by a mean 15%, 16% and 15%, or with signs 15%, 16% and 15% (mark 10%). That misses.", "Undoped oxides' gaps, mostly optical ones, in HSE06, the dielectric-dependent hybrid, r²SCAN+rVV10, PBEsol and the LDA: 18 values are off by a mean 8%, 6%, 29%, 42% and 40%, or with signs −2.6%, 3.0%, −29%, −42% and −40% (mark 10%); 11 changes are off by 38%, 20%, 38%, 48% and 43% of their mean size (mark 50%); the sign is right in 10, 11, 10, 9 and 10 of 11 (mark 80%). That passes.", "Undoped rutile TiO₂ is much too soft here. Its permittivity in r²SCAN+rVV10 is about 270 along a and 440 along c, against a measured 90 and 167 at room temperature, and 115 and 251 at 4 K (Samara and Peercy). So it probably turns polar too readily with strain or dopants. In PBEsol even the stress-free crystal distorts, by its vibration at (½, ½, ¼), which the real one doesn't.", "A ferroelectric cell's permittivity is that of one frozen domain. So a dopant or strain that makes it more polar can lower it here, and yet raise it at room temperature, by bringing the Curie point nearer. No such permittivity has a check against measurements.", "A finer k-mesh moved a soft mode's force constant by up to 0.1 eV/Å² in rutile, anatase and SrTiO₃, which is about 3% of a permittivity of 100, and 30% of one of 1,000. Equivalent axes can differ by as much. Four cases were repeated whole on finer meshes, which moved their gaps by under 1%.", "In the first 63 repeats in Quantum ESPRESSO, with other potentials, PBEsol's 1/ε differed by a median 3%. Soft crystals differed more: KTaO₃'s permittivity was about 330 here and 2,500 there, and BaO's 109 and 75.", "The learned potential slightly favours polar forms. Of the first 135 cells that were searched again from another seed, two ended lower, by 1 and 4 meV per formula unit. "], "doubts": ["Some of these results are doubtful; see the notes after them."], "static_permittivity_normal_to_the_film": {"r²SCAN+rVV10": 138, "PBEsol": 104, "LDA": 130}, "static_permittivity_along_a_b_c": {"r²SCAN+rVV10": [138, 249, 128], "PBEsol": [104, 165, 84.5], "LDA": [130, 243, 180]}, "mean_static_permittivity": {"r²SCAN+rVV10": 172, "PBEsol": 118, "LDA": 184}, "optical_permittivity_along_a_b_c": {"PBEsol on the r²SCAN+rVV10 structure": [7.11, 7.6, 8.28], "PBEsol": [6.92, 7.39, 7.93], "LDA": [7.21, 7.72, 8.48]}, "normal to the film": {"static_permittivity's_numerical_range": {"r²SCAN+rVV10": [133, 144], "PBEsol": [101, 107], "LDA": [125, 135]}, "permittivity_between_fields_of_±1_MV_per_cm": {"r²SCAN+rVV10": 151, "PBEsol": 108, "LDA": 141}, "polarisation_gained_in_each_field_uC_per_cm2": {"r²SCAN+rVV10": [13.32, 13.32], "PBEsol": [9.44, 9.44], "LDA": [12.37, 12.37]}, "energy_stored_in_each_field_J_per_cm3": {"r²SCAN+rVV10": [6.94, 6.94], "PBEsol": [4.8, 4.8], "LDA": [6.5, 6.5]}}, "soft_mode_along_a_b_c_per_cm": {"r²SCAN+rVV10": [147, 116, 177], "PBEsol": [163, 137, 206], "LDA": [154, 119, 153]}, "its_share_of_the_ions'_permittivity": {"r²SCAN+rVV10": [0.97, 0.98, 0.91], "PBEsol": [0.96, 0.97, 0.97], "LDA": [0.97, 0.98, 0.93]}, "the_cell's_lowest_and_highest_optical_vibration_per_cm": {"PBEsol": [64, 794]}, "gap_eV": {"r²SCAN+rVV10": 2.34, "PBEsol": 2.05, "LDA": 1.93, "HSE06": 3.51, "dielectric-dependent hybrid": 3.14}, "dielectric-dependent_hybrid's_share_of_exact_exchange": 0.13, "space_group": {"r²SCAN+rVV10": "Pnn2, with a polar distortion", "PBEsol": "Pnn2, with a polar distortion", "LDA": "Pnn2, with a polar distortion"}, "a_b_c_A": {"r²SCAN+rVV10": [4.438, 4.721, 3.039], "PBEsol": [4.454, 4.731, 3.027], "LDA": [4.395, 4.688, 3.007]}, "angles_deg": {"r²SCAN+rVV10": [90.0, 90.0, 90.0], "PBEsol": [90.0, 90.0, 90.0], "LDA": [90.0, 90.0, 90.0]}, "volume_per_formula_unit_A3": {"r²SCAN+rVV10": 31.84, "PBEsol": 31.89, "LDA": 30.97}, "mean_polar_shift_of_Ti_along_a_b_c_A": {"r²SCAN+rVV10": [0.0, 0.0, 0.126], "PBEsol": [0.0, 0.0, 0.155], "LDA": [0.0, 0.0, 0.107]}, "polarisation_of_the_ions'_shifts_by_formal_charges_uC_per_cm2": {"r²SCAN+rVV10": 25.4, "PBEsol": 31.1, "LDA": 22.1}, "as_a_film": {"normal_along_a_b_c": [1.0, 0.0, 0.0], "mean_stress_in_the_plane_GPa": {"r²SCAN+rVV10": 9.1, "PBEsol": 8.0, "LDA": 9.2}, "energy_over_the_stress-free_cell_meV_per_formula_unit": {"r²SCAN+rVV10": 56.4, "PBEsol": 48.7, "LDA": 55.5}}, "what_explains_them_in_r²SCAN+rVV10": {"by_element": {"Ti": {"mean_bond_A": 1.96, "shortest_bond_A": 1.884, "coordination": 5.7, "largest_shift_A": 0.13, "mean_PBEsol_born_charge_along_a_b_c_e": [5.9, 6.46, 7.03]}, "O": {"largest_shift_A": 0.06, "mean_PBEsol_born_charge_along_a_b_c_e": [-2.95, -3.23, -3.51]}}, "framework's_bonds": {"ideal": 48, "lost": 0, "new": 0}, "valence_edge": {"over_the_mean_potential_at_the_oxygen_cores_eV": 122.7, "elements'_shares": {"O": 0.97}}, "conduction_edge": {"over_the_mean_potential_at_the_oxygen_cores_eV": 125.04, "elements'_shares": {"Ti": 0.96}}}, "changes": {"from": "rutile TiO₂, as a (100) film at 0% biaxial strain", "1000 over the static permittivity normal to the film": {"r²SCAN+rVV10": 3.5, "PBEsol": 6.2, "LDA": 2.6, "methods_agree_on_the_sign": "yes"}, "1000 over the mean static permittivity": {"r²SCAN+rVV10": 2.7, "PBEsol": 6.5, "LDA": 1.3, "methods_agree_on_the_sign": "yes"}, "the permittivity between fields of ±1 MV/cm normal to the film": {"r²SCAN+rVV10": -60.0, "PBEsol": -156.0, "LDA": -35.0, "methods_agree_on_the_sign": "yes"}, "the gap, in eV": {"r²SCAN+rVV10": 0.13, "PBEsol": 0.18, "LDA": 0.09, "HSE06": 0.11, "dielectric-dependent hybrid": 0.14, "methods_agree_on_the_sign": "yes"}}, "r²SCAN+rVV10_structure": {"cell_A": [[4.438, 4.721, 0.0], [4.438, -4.721, 0.0], [-4.438, 0.0, -6.078]], "fractional_positions": {"Ti": "0.3681 0.8681 0.7362; 0.1181 0.6181 0.2362; 0.8681 0.3681 0.7362; 0.2431 0.2431 0.4862; 0.6181 0.1181 0.2362; 0.9931 0.9931 0.9862; 0.7431 0.7431 0.4862; 0.4931 0.4931 0.9862", "O": "0.3686 0.1823 0.7569; 0.3883 0.5746 0.7569; 0.0573 0.7436 0.5069; 0.4496 0.7633 0.5069; 0.1383 0.3246 0.2569; 0.1186 0.9323 0.2569; 0.1996 0.5133 0.0069; 0.8883 0.0746 0.7569; 0.8686 0.6823 0.7569; 0.5573 0.2436 0.5069; 0.9496 0.2633 0.5069; 0.6186 0.4323 0.2569; 0.3073 0.9936 0.0069; 0.6996 0.0133 0.0069; 0.6383 0.8246 0.2569; 0.8073 0.4936 0.0069"}}, "notes_on_the_results": {"doubts": ["In r²SCAN+rVV10, PBEsol and the LDA the cell is polar, so its permittivity may be a frozen ferroelectric's, and far from that at room temperature."]}, "run_times": ["a search with the learned potential PET-MAD, 2 runs (24 atoms): 63 to 68 s each on 16 vCPUs (AMD EPYC).", "PBEsol relaxation in VASP, 9 runs (24 atoms): 200 to 906 s each on 16 vCPUs (AMD EPYC, Intel Xeon).", "PBEsol forces on displaced atoms in VASP, 10 runs (24 atoms): 512 to 931 s each on 16 vCPUs (AMD EPYC, Intel Xeon).", "r²SCAN+rVV10 relaxation in VASP, 2 runs (24 atoms): 1,032 to 1,492 s each on 16 vCPUs (AMD EPYC).", "PBEsol permittivity and Born charges by perturbation theory in VASP, 3 runs (24 atoms): 1,014 to 1,226 s each on 16 vCPUs (AMD EPYC).", "r²SCAN+rVV10 forces on displaced atoms in VASP, 5 runs (24 atoms): 730 to 967 s each on 16 vCPUs (AMD EPYC, Intel Xeon).", "r²SCAN+rVV10 relaxation under constant forces in VASP, 2 runs (24 atoms): 861 to 1,504 s each on 16 vCPUs (AMD EPYC).", "r²SCAN+rVV10 levels on a fine mesh in VASP (24 atoms): 480 s on 16 vCPUs (AMD EPYC).", "PBEsol relaxation under constant forces in VASP (24 atoms): 323 s on 16 vCPUs (AMD EPYC).", "PBEsol levels on a fine mesh in VASP, 3 runs (24 atoms): 147 to 295 s each on 16 vCPUs (AMD EPYC, Intel Xeon).", "LDA relaxation in VASP, 2 runs (24 atoms): 308 to 877 s each on 16 vCPUs (AMD EPYC).", "LDA forces on displaced atoms in VASP, 3 runs (24 atoms): 285 to 831 s each on 16 vCPUs (AMD EPYC, Intel Xeon).", "LDA permittivity and Born charges by perturbation theory in VASP (24 atoms): 1,087 s on 16 vCPUs (Intel Xeon).", "LDA relaxation under constant forces in VASP (24 atoms): 554 s on 16 vCPUs (AMD EPYC).", "LDA levels on a fine mesh in VASP (24 atoms): 130 s on 16 vCPUs (Intel Xeon).", "HSE06 single point in VASP, 2 runs (24 atoms): 667 to 765 s each on 32 vCPUs (AMD EPYC).", "dielectric-dependent hybrid single point in VASP (24 atoms): 509 s on 32 vCPUs (AMD EPYC)."]}